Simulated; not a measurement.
{"formula": "Cs2LiRhI6", "space_group": "P-3m1", "property": "Bader charges", "method": {"name": "r²SCAN+rVV10, with Bader's analysis of the density", "program": "our DFT code", "known_error": "In our tests on over 100 crystals, our DFT code's and VASP's mean charges of an element differed by 0.01 e in the median, and by about 0.3 e at most, in perchlorates, where our DFT code's match a calculation with all the electrons."}, "notes": ["A Bader charge is not an oxidation state: in a salt it's usually smaller, and in an alloy it also counts how the atoms share the space.", "Our own script averages the atoms' charges, and gives any maximum of the density on a bond between two like atoms of a non-metal or metalloid to those atoms.", "The values leave out spin–orbit coupling.", "The remaining notes are on the crystal's structure and ground state.", "In our tests on compounds of Rh, Ir, Pd, Pt or Au with oxygen or a halogen, the gap in r²SCAN+rVV10 was typically 30 to 50% narrower than HSE06's, which may itself be too wide.", "With spin–orbit coupling a gap in r²SCAN+rVV10 is usually too narrow, so it needn't be nearer the real one than the gap without."], "structure": {"cell": {"a": 7.974, "c": 6.839}, "sites": [["Cs", "2d", "1/3", "2/3", 0.2571], ["Li", "1a", 0, 0, 0], ["Rh", "1b", 0, 0, 0.5], ["I", "6i", 0.1607, 0.8393, 0.7262]], "relaxed_in": "r²SCAN+rVV10", "starting_structure": "a calculated one, made by putting other elements into a structure from the Materials Project or the Crystallography Open Database and relaxing it with the learned potential PET-OMat"}, "values": {"mean_charges_e": {"Cs": 0.83, "Li": 0.9, "Rh": 0.35, "I": -0.49}, "mean_basin_volumes_Å3": {"Cs": 40.0, "Li": 3.9, "Rh": 16.4, "I": 46.0}}, "ground_state": {"method": "r²SCAN+rVV10", "program": "our DFT code", "energy_above_hull_meV_per_atom": 1, "magnetic_order": "none"}, "run_times": {"this_property": ["Our DFT code, r²SCAN+rVV10 single point with Bader charges (10 atoms, 150 k-points): 50 s on 4 vCPUs (Intel Xeon)."]}}